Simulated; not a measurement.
{"formula": "CsPuSF2", "space_group": "Cmcm", "property": "band gap", "method": {"name": "HSE06, without phonons or spin–orbit coupling", "program": "dft", "known_error": "We have no test on such magnets, and in our tests on four magnetic dioxides of actinides HSE06 missed the measured gap by 0.3 eV on average."}, "notes": ["HSE06 with spin–orbit coupling isn't set up here for magnets.", "Spin–orbit coupling, which is left out, splits a partly filled f shell, and may change this gap markedly.", "Coordinates of k are in the reciprocal axes of the conventional cell.", "The remaining notes are on the crystal's structure and ground state.", "A partly filled 5f shell has several states in r²SCAN, and a calculation can end in one that is up to 0.1 eV per atom above the lowest, with another gap and another ranking of the magnetic orders.", "r²SCAN can give a metal moments that are too large, or that the real one lacks, and can choose the wrong order."], "caution": "Some of these results are doubtful; see the notes after them.", "values": {"band_gap_eV": 1.04, "gap_type": "direct", "valence_top_at": "zone-boundary point k = (0, 1, 0)", "conduction_bottom_at": "zone-boundary point k = (0, 1, 0)", "least_direct_gap_eV": 1.04, "band_gap_with_spin_orbit_eV": null}, "structure": {"cell": {"a": 4.033, "b": 15.185, "c": 8.053}, "sites": [["Cs", "4c", 0, 0.2651, 0.25], ["Pu", "4a", 0, 0, 0], ["S", "4c", 0, 0.5151, 0.25], ["F", "8f", 0, 0.1441, 0.5383]], "relaxed_in": "r²SCAN", "starting_structure": "a calculated one from the Alexandria database"}, "ground_state": {"method": "r²SCAN", "program": "dft", "energy_above_hull_meV_per_atom": 38, "band_gap_eV": 0.0, "band_gap_with_spin_orbit_eV": 0.0, "magnetic_order": "ferromagnetic", "kind_of_order_is_decided_in_this_method": false}, "notes_on_the_results": {"notes": ["Both edges belong to the majority spin.", "HSE06's state is the lower of two that were found with the d or f orbitals filled differently, by 5 meV per atom.", "The structure was relaxed as a metal's, since r²SCAN leaves it no gap.", "The remaining notes are on the crystal's structure and ground state.", "The ground state's moments on plutonium are the spins alone, without the orbital moments that spin–orbit coupling brings. The real moments on plutonium, and their order, may be quite different, or they may vanish.", "The magnetic order is undecided, since the lowest states are too close to rank with confidence.", "r²SCAN puts the filled 5f levels of plutonium too high and the empty ones too low, which can close a gap, and then makes its magnetic order unreliable. Such salts are usually insulators, so the real crystal may well have a gap.", "Spin–orbit coupling takes the ground state's density of states at the Fermi level from 0.02 to 0.22 per eV per atom."]}, "run_times": {"this_property": ["HSE06 single point with band energies (10 atoms, 80 k-points, bands at 3 k-points, spin-polarised): 5.7 min on 16 vCPUs (Intel Xeon).", "HSE06 single point with band energies (10 atoms, 80 k-points, bands at 3 k-points, spin-polarised): 9.2 min on 32 vCPUs (Intel Xeon).", "PBEsol+U single point, 2 runs (10 atoms, 12 k-points, spin-polarised): 18 to 91 s each on 4 vCPUs (Intel Xeon).", "PBEsol+U search for the lowest filling of the orbitals (10 atoms, 12 k-points, spin-polarised, light settings): 2.7 min on 4 vCPUs (Intel Xeon).", "Together these used 6.7 vCPU-hours."]}}